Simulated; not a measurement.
{"material": "amorphous Sb₃₁Ge₂₂Se₄₇", "family": "selector and phase-change alloys", "design": {"base": "Se", "second": "Ge", "second_percent": 22, "third": "Sb", "third_percent": 31, "fourth": null, "fourth_percent": 0}, "nominal_atomic_percent": {"Ge": 22.0, "Sb": 31.0, "Se": 47.0}, "method": "One cell of this glass, which learned potentials quenched from the melt and DFT then relaxed. One cell's values scatter about the glass's. The melts were cooled under a load, which was chosen to bring six trial glasses near their measured densities. So fast a quench leaves more disorder than a real glass has, and the composition may really crystallise or unmix. VASP then calculated the cells in r²SCAN+rVV10 at one k-point, without spin. A cell counts as relaxed if no force is over 0.15 eV/Å. A learned potential proposes how the ions follow a strain or a field, and directions in which it slides are pinned. That can leave one cell's modulus a fifth too high. The moduli are Voigt's averages, an upper bound. Neighbours are counted within 0.4 Å of the sum of their covalent radii but not across four-membered rings, and their means are over the atoms. The mean bond length averages each kind of bond's median. The formation energy is from the elements' crystals and molecules, whose runs had their own cutoff and k-meshes, with no correction. The electrons' responses are plain r²SCAN's. The spectrum is of independent electrons on a finer mesh, with the empty bands raised by HSE06's shift. Tauc's line is fitted where α is 100,000 to 400,000 per cm. The index is at 1550 nm, from that spectrum alone. The index leaves out the defects' absorption, below the Tauc gap or under 0.25 eV in r²SCAN. A nearly gapless cell's index can be a fifth from the others'.", "check_against_measurements": {"summary": "Against measurements on chalcogenide films and glasses, this method's mean error, and its root-mean-square error in a change, were: density 3% low and 4% (32 cases, and 1 with no value); Young's modulus 14% low and 20% (32 cases); index 7% high and 11% (18 cases); dielectric constant κ 4% high and 24% (8 cases, and 2 with no value); Tauc gap 22% low and 29% (27 cases). Over amorphous materials of all sorts, they were 1% high and 2% for 50 bond lengths, and 1% high and 13% for 53 coordination numbers. Between like materials the Tauc gap did no better than predicting no change. There were too few cases to judge dielectric constant κ. No formation energy or thermal conductivity was compared.", "properties": {"density": {"bar": "met", "least_change_taken_as_resolved": "10%"}, "Young's modulus": {"bar": "missed, with an error in a change of 20%, against a bar of 13% and 44% for predicting no change", "least_change_taken_as_resolved": "22%"}, "refractive index": {"bar": "missed, with an error in a change of 11%, against a bar of 3.5% and 22% for predicting no change", "least_change_taken_as_resolved": "13%"}, "mean bond length": {"bar": "missed, with an error in a change of 2.7% among films, against a bar of 2% and 22% for predicting no change", "least_change_taken_as_resolved": "4%"}, "mean coordination number": {"bar": "missed, with an error in a change of 13% (15% among films), against a bar of 10% and 69% for predicting no change", "least_change_taken_as_resolved": "17%"}}, "failed": {"Tauc gap, between like materials": "an error in a change of 29%, against a bar of 9% and 24% for predicting no change"}}, "atoms_in_the_cell": {"Ge": 22, "Sb": 32, "Se": 48}, "density_g_per_cm3": 5.088, "youngs_modulus_gpa": 23.024, "mean_coordination": 2.804, "mean_bond_length_angstrom": 2.592, "formation_energy_ev_per_atom": -0.116, "refractive_index": 3.493, "tauc_gap_ev": 1.021, "bulk_modulus_gpa": 18.331, "shear_modulus_gpa": 8.919, "hse06_gap_between_levels_at_gamma_ev": 1.217, "failures": ["It gave no response to a field. Its Born charges missed their sum rule by over 0.1 e an atom, as a stalled run's can, and it is left out."], "structure_from_the_learned_potential": {"cubic_cell_side_angstrom": 14.405, "positions_angstrom": {"Ge": [[11.773, 2.128, 10.283], [4.91, 3.385, 4.562], [0.665, 3.309, 12.455], [10.643, 5.241, 0.923], [12.204, 13.558, 12.942], [0.898, 10.135, 0.181], [2.018, 10.296, 4.238], [13.941, 12.121, 10.132], [3.47, 9.343, 7.706], [5.352, 0.731, 10.866], [8.469, 10.654, 5.803], [5.181, 11.178, 10.599], [0.751, 7.361, 9.007], [13.197, 1.657, 3.668], [12.688, 9.577, 11.984], [9.425, 12.593, 3.074], [14.29, 1.882, 10.587], [2.115, 1.393, 3.318], [4.317, 2.627, 12.233], [13.331, 7.383, 7.201], [7.996, 6.29, 13.263], [2.378, 3.761, 8.269]], "Sb": [[7.671, 11.812, 11.406], [7.229, 1.627, 9.144], [0.882, 4.684, 5.374], [9.562, 5.056, 8.542], [6.064, 0.384, 6.753], [12.504, 5.722, 13.462], [0.698, 12.735, 0.731], [5.483, 6.697, 10.868], [7.231, 5.525, 2.359], [1.1, 12.277, 6.958], [10.918, 13.229, 5.271], [3.521, 4.63, 10.676], [2.497, 12.61, 2.976], [12.873, 12.659, 2.709], [3.239, 8.928, 0.739], [9.297, 13.996, 9.539], [6.985, 9.939, 13.595], [13.332, 8.984, 1.518], [4.208, 6.668, 4.527], [3.52, 13.267, 10.196], [8.433, 13.106, 6.888], [14.169, 6.272, 1.328], [8.387, 3.637, 12.78], [9.266, 5.166, 4.468], [13.177, 3.346, 7.0], [5.234, 12.726, 14.289], [11.699, 9.336, 8.125], [5.834, 3.548, 14.214], [7.67, 8.166, 6.333], [1.203, 5.862, 11.891], [6.254, 14.385, 3.194], [9.24, 7.965, 8.767]], "Se": [[9.605, 7.698, 4.693], [12.275, 7.89, 10.404], [2.062, 6.289, 0.004], [6.932, 2.425, 3.773], [11.519, 5.382, 3.077], [5.714, 5.011, 6.06], [0.349, 0.151, 4.676], [11.585, 8.853, 13.943], [10.664, 0.894, 12.021], [9.444, 3.236, 0.816], [10.856, 1.267, 8.269], [0.298, 4.851, 9.103], [6.083, 7.766, 3.094], [13.296, 13.108, 7.972], [13.165, 3.171, 13.839], [8.339, 14.207, 1.706], [10.842, 11.605, 1.449], [3.831, 4.631, 2.846], [1.949, 8.256, 2.971], [0.03, 10.37, 5.517], [11.508, 2.31, 5.092], [7.061, 4.8, 10.224], [4.657, 9.634, 12.47], [0.368, 3.388, 3.086], [14.098, 6.984, 4.957], [5.595, 9.632, 8.796], [1.485, 1.501, 8.872], [11.724, 5.507, 6.891], [11.11, 4.438, 10.572], [2.367, 2.033, 13.511], [14.361, 14.126, 11.703], [5.573, 6.216, 13.589], [10.866, 10.586, 5.441], [4.055, 10.108, 5.527], [0.638, 9.823, 12.244], [12.256, 0.626, 1.782], [4.388, 11.102, 2.008], [3.332, 1.86, 5.434], [3.056, 12.931, 13.051], [7.64, 11.088, 3.612], [4.454, 13.068, 7.662], [11.627, 11.64, 11.18], [4.78, 0.569, 1.135], [6.938, 14.154, 12.453], [8.939, 7.058, 0.981], [2.917, 7.053, 7.717], [8.293, 8.269, 11.964], [1.766, 10.54, 8.883]]}}, "structure_relaxed_by_dft": {"cubic_cell_side_angstrom": 14.471, "positions_angstrom": {"Ge": [[11.717, 2.042, 10.357], [4.961, 3.53, 4.621], [0.524, 3.337, 12.491], [10.61, 5.605, 0.963], [12.322, 13.514, 12.972], [0.9, 10.191, 0.175], [2.052, 10.341, 4.221], [14.017, 12.192, 10.104], [3.522, 9.467, 7.718], [5.133, 0.79, 10.877], [8.566, 10.773, 5.846], [5.19, 11.092, 10.728], [0.863, 7.375, 9.104], [13.338, 1.722, 3.668], [12.751, 9.638, 12.042], [9.518, 12.767, 3.068], [14.269, 1.866, 10.623], [2.162, 1.435, 3.312], [4.239, 2.647, 12.414], [13.488, 7.356, 7.311], [8.32, 5.399, 12.524], [2.512, 3.734, 8.418]], "Sb": [[7.608, 11.565, 11.774], [6.953, 1.597, 9.023], [0.922, 4.597, 5.529], [9.569, 5.022, 8.59], [5.848, 0.221, 6.684], [12.414, 5.854, 13.45], [0.793, 12.788, 0.748], [5.547, 6.831, 10.693], [7.375, 5.718, 2.29], [1.114, 12.349, 6.913], [10.984, 13.369, 5.297], [3.544, 4.711, 10.848], [2.682, 12.592, 2.92], [13.001, 12.776, 2.692], [3.262, 9.017, 0.779], [9.037, 14.04, 9.579], [6.367, 8.85, 13.758], [13.403, 9.009, 1.522], [4.311, 6.879, 4.6], [3.47, 13.165, 10.496], [8.449, 13.254, 6.83], [14.203, 6.274, 1.194], [8.264, 2.809, 13.572], [9.35, 5.311, 4.45], [13.188, 3.285, 7.026], [5.908, 12.801, 14.087], [11.782, 9.277, 8.259], [5.648, 3.267, 0.161], [7.731, 8.291, 6.467], [1.176, 5.91, 11.979], [6.304, 0.186, 3.075], [9.303, 7.959, 8.901]], "Se": [[9.669, 7.82, 4.831], [12.385, 7.881, 10.499], [2.065, 6.259, 14.424], [7.001, 2.549, 3.891], [11.607, 5.664, 3.118], [5.806, 5.145, 6.119], [0.399, 0.217, 4.726], [11.642, 8.959, 14.025], [10.739, 0.764, 12.142], [9.558, 3.495, 1.272], [10.749, 1.17, 8.349], [0.381, 4.875, 9.046], [6.177, 7.923, 3.143], [13.385, 13.222, 7.956], [13.044, 3.278, 13.852], [8.5, 0.002, 1.73], [10.946, 11.805, 1.403], [3.863, 4.825, 2.955], [1.974, 8.284, 2.97], [0.019, 10.442, 5.424], [11.594, 2.397, 5.037], [7.241, 4.731, 10.337], [4.263, 9.269, 12.134], [0.435, 3.485, 3.147], [14.298, 6.921, 5.071], [5.678, 9.85, 8.707], [1.481, 1.52, 8.95], [11.832, 5.513, 7.042], [10.967, 4.347, 10.73], [2.217, 2.03, 13.576], [14.446, 14.173, 11.735], [5.883, 6.25, 13.284], [10.978, 10.741, 5.543], [4.089, 10.219, 5.517], [0.627, 9.95, 12.28], [12.499, 0.705, 1.722], [4.513, 11.058, 1.948], [3.353, 1.987, 5.454], [3.487, 12.785, 13.229], [7.736, 11.262, 3.636], [4.249, 13.121, 7.79], [11.696, 11.656, 11.159], [4.815, 0.878, 1.073], [6.907, 14.424, 12.258], [8.935, 7.326, 0.957], [3.049, 7.147, 7.817], [8.039, 8.888, 11.851], [1.712, 10.572, 8.834]]}}, "run_times": ["melt and quench on a learned NEP in LAMMPS, and an anneal on PET-MAD-S 1.6, 6 runs (98 to 102 atoms): 1,109 to 1,160 s each on 4 vCPUs (AMD EPYC).", "r²SCAN+rVV10 relaxation in VASP, 6 runs (98 to 102 atoms): 692 to 1,825 s each on 16 vCPUs (AMD EPYC).", "r²SCAN response to a field in VASP, 3 runs (98 to 102 atoms): 1,607 to 6,262 s each on 16 vCPUs (AMD EPYC).", "r²SCAN+rVV10 force constants in VASP, 2 runs (98 to 102 atoms): 465 to 671 s each on 16 vCPUs (AMD EPYC).", "r²SCAN+rVV10 elastic constants in VASP, 6 runs (98 to 102 atoms): 629 to 1,152 s each on 16 vCPUs (AMD EPYC, Intel Xeon).", "HSE06 levels in VASP, 4 runs (98 to 102 atoms): 165 to 233 s each on 16 vCPUs (AMD EPYC).", "r²SCAN optical spectrum in VASP, 4 runs (98 to 102 atoms): 310 to 736 s each on 16 vCPUs (AMD EPYC, Intel Xeon).", "r²SCAN response to a field in VASP, with no result: 7,593 s on 16 vCPUs (AMD EPYC)."]}